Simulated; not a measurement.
{"formula": "LaAu2In", "space_group": "Fm-3m", "property": "relaxed structure and formation energy", "method": {"name": "r²SCAN", "program": "dft", "known_error": "On alloys and other crystals with few anions or none in our tests, it missed measured formation enthalpies by 0.05 eV per atom and volumes by 1.5% on average. Its competing phases and elements may have used any of our builds. Put on one zero, their energies agreed within 0.13 meV per atom in nine of ten, but about one magnetic run in fifty ended in another state."}, "notes": ["A learned potential took the relaxation's first steps, and DFT finished it. No distortion of lower symmetry was looked for, except any that an order of spins or orbitals brings, so the crystal may be unstable against one.", "The values with spin–orbit coupling rest on a further run, with no atom moved. All the others leave it out.", "The hull is built from a list of measured and predicted phases of these elements, in the same method. Most of those were relaxed by a learned potential and then loosely by DFT, which in a few left the potential's cell as it was.", "In our tests the cohesive energies of 22 transition metals missed by 0.4 eV per atom on average, and a compound carries its elements' errors in proportion.", "The states at the Fermi level are averaged over about 0.1 eV.", "The formation energy is relative to double hcp La, fcc Au and tetragonal In.", "The relaxed crystal is itself among the listed phases, one from the Materials Project."], "structure": {"cell": {"a": 7.201}, "sites": [["La", "4a", 0, 0, 0], ["Au", "8c", 0.25, 0.25, 0.25], ["In", "4b", 0.5, 0.5, 0.5]], "relaxed_in": "r²SCAN", "before_relaxation": {"source": "a calculated one from the Open Quantum Materials Database", "space_group": "Fm-3m", "cell": {"a": 7.235}, "sites": [["La", "4a", 0, 0, 0], ["Au", "8c", 0.25, 0.25, 0.25], ["In", "4b", 0.5, 0.5, 0.5]]}}, "values": {"formation_energy_eV_per_atom": -0.764, "energy_above_hull_meV_per_atom": 21, "cohesive_energy_eV_per_atom": 4.06, "band_gap_eV": 0.0, "states_at_fermi_level_per_eV_per_atom": 0.44, "unenhanced_sommerfeld_coefficient_mJ_per_K2_per_mol_of_atoms": 1.04, "density_g_per_cm3": 11.52, "volume_Å3_per_atom": 23.34, "magnetic_order": "none", "formation_energy_with_spin_orbit_eV_per_atom": -0.761, "band_gap_with_spin_orbit_eV": 0.0, "states_at_fermi_level_with_spin_orbit_per_eV_per_atom": 0.46, "dimensions_of_bonding": 3, "is_polar": false, "nearest_neighbours_Å": {"Au–In": 3.12, "La–Au": 3.12}, "neighbours": {"La": "8 Au at 3.12 Å and 6 In at 3.60 Å", "Au": "4 In at 3.12 Å, 4 La at 3.12 Å and 6 Au at 3.60 Å", "In": "8 Au at 3.12 Å and 6 La at 3.60 Å"}, "lowest_mixture_of_other_formulas": [{"formula": "La4Au10In3", "space_group": "Cmce", "share_of_atoms": 0.654, "formation_energy_eV_per_atom": -0.781, "structure_is_by_analogy": true}, {"formula": "La2Au3In4", "space_group": "P-62m", "share_of_atoms": 0.173, "formation_energy_eV_per_atom": -0.724, "structure_is_by_analogy": true}, {"formula": "LaAuIn", "space_group": "P-62m", "share_of_atoms": 0.173, "formation_energy_eV_per_atom": -0.866, "structure_is_from": "the Materials Project"}], "energy_above_that_mixture_meV_per_atom": 21}, "notes_on_the_results": {"notes": ["Another structure of this formula, one from OQMD in space group P6_3/mmc, lies 9 meV per atom below the crystal. That structure has a formation energy of −0.773 eV per atom and 23.9 Å³ per atom, and is listed with 8 atoms in its primitive cell. On its own mesh of k-points, that structure's gap is zero in r²SCAN.", "No lower state came from starting with parallel or opposed spins."]}, "run_times": {"relaxation_and_ground_state": ["The learned potential PET-MAD, first guess at the structure, which DFT may not use (4 atoms): 12 s on 4 vCPUs (Intel Xeon).", "r²SCAN single point, 9 runs: from 3 s (4 atoms, 8×8×8 k-mesh, light settings) to 17 s (8 atoms, 256 k-points, spin-polarised, light settings) on 4 vCPUs (Intel Xeon), summing to 71 s.", "r²SCAN relaxation, 2 runs (4 atoms, 4 steps): 7 s (432 k-points) and 14 s (13×13×13 k-mesh) on 4 vCPUs (Intel Xeon).", "r²SCAN single point with band energies (4 atoms, 8×8×8 k-mesh, bands at 96 k-points): 6 s on 4 vCPUs (Intel Xeon).", "r²SCAN single point with density of states (4 atoms, 11×11×11 k-mesh): 6 s on 4 vCPUs (Intel Xeon).", "r²SCAN+SOC single point with density of states (4 atoms, 11×11×11 k-mesh): 18 s on 16 vCPUs (Intel Xeon).", "Together these used 13 vCPU-minutes."]}}